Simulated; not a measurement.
{"series": "The resistance of grain boundaries in TiC (rock salt): symmetric tilt about [11-2]", "what_changes": "the tilt angle, which is 0° on (1-10). A member keeps its usual name, which may be another description of the same boundary.", "about": "These values are gathered from the members' own records, and the series may have further members that aren't given here. A pair of members is compared in the methods that have both. The methods disagree on it if two put it in opposite orders, each by more than any stated margin, and it's otherwise too close to tell if one is within that margin. Signs are counted likewise. A percentage is null where the mean size is within the margin. Agreement between methods doesn't show that they're right.", "quantities": [{"quantity": "the specific resistance at 300 K, in fΩ m²", "methods_and_checks": ["Landauer transmission from plane-wave DFT, in r²SCAN, PBEsol and LAK (the meta-GGA of Lebeda, Aschebrock and Kümmel), across one flat, ordered boundary that r²SCAN relaxed from potentials' proposals. The resistance leaves out the perfect crystals' ballistic one. We found no usable measurement of the resistance of a boundary or fault in such a compound. On elemental metals' clean boundaries this method missed its lab check, as in earlier studies, since real polycrystals resisted up to several times as much."], "members": [{"member": "Σ75 (7-51)[11-2] symmetric tilt boundary, at 23.1°", "r²SCAN": 6.63, "PBEsol": 6.13, "LAK": 6.65}, {"member": "Σ21 (4-21)[11-2] symmetric tilt boundary, at 44.4°", "r²SCAN": 12.4, "PBEsol": 12.2, "LAK": 11.8}, {"member": "Σ11 (113)[1-10] symmetric tilt boundary, at 63.0°", "r²SCAN": 19.3, "PBEsol": 16.9, "LAK": 19.0}, {"member": "Σ59 (7-13)[11-2] symmetric tilt boundary, at 85.1°", "r²SCAN": 24.5, "PBEsol": 21.4, "LAK": 25.2}, {"member": "Σ5 (210)[001] symmetric tilt boundary, at 101.5°", "note": "In the transmission's longer slab r²SCAN leaves a force of 0.13 eV/Å on a relaxed atom.", "r²SCAN": 12.4, "PBEsol": 11.9, "LAK": 12.4}, {"member": "Σ35 (513)[11-2] symmetric tilt boundary, at 122.9°", "r²SCAN": 9.56, "PBEsol": 8.72, "LAK": 9.72}, {"member": "Σ7 (321)[-111] symmetric tilt boundary, at 135.6°", "r²SCAN": 18.7, "PBEsol": 17.5, "LAK": 17.8}, {"member": "Σ83 (735)[11-2] symmetric tilt boundary, at 143.8°", "r²SCAN": 17.0, "PBEsol": 16.5, "LAK": 16.2}, {"member": "Σ3 (111)[1-10] symmetric tilt boundary, at 180.0°", "r²SCAN": 4.45, "PBEsol": 5.07, "LAK": 4.27}], "agreement": {"margin": 0.02, "all methods": {"on_each_member's_sign": {"agree": 9, "disagree": 0}, "on_each_pair's_order": {"agree": 34, "disagree": 2}}, "PBEsol against r²SCAN": {"on_each_member's_sign": {"agree": 9, "disagree": 0}, "on_each_pair's_order": {"agree": 34, "disagree": 1, "too_close_to_tell": 1}, "mean_difference": -0.958, "mean_absolute_difference_as_percent_of_the_mean_size": 7.9, "mean_absolute_difference_in_changes_between_members_as_percent_of_their_mean_size": 16.5}, "LAK against r²SCAN": {"on_each_member's_sign": {"agree": 9, "disagree": 0}, "on_each_pair's_order": {"agree": 35, "disagree": 0, "too_close_to_tell": 1}, "mean_difference": -0.211, "mean_absolute_difference_as_percent_of_the_mean_size": 2.9, "mean_absolute_difference_in_changes_between_members_as_percent_of_their_mean_size": 7.7}}}]}